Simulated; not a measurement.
{"formula": "SnGeTe2", "space_group": "R-3m", "property": "Mössbauer parameters", "of": {"nucleus": "119Sn"}, "method": {"name": "r²SCAN+rVV10", "program": "dft", "known_error": "In our tests its isomer shifts missed 27 measured ones by 0.12 mm/s on average, and its splittings were typically a quarter off, and too large for tin(II)."}, "notes": ["The parameters are for atoms at rest. Velocities are for the γ ray of 23.87 keV. The splitting has the sign of eQVzz, for the excited level's tabulated quadrupole moment Q of −132 mb (Stone, IAEA, INDC(NDS)-0833, 2021).", "The isomer shift is against CaSnO₃ or SnO₂, from the density at the nucleus by a straight line that is fitted to the measured shifts of 27 sites. How well it ranks similar crystals hasn't been tested.", "Spin–orbit coupling is left out, which can move the gradients at and beside Sn and Te. In our tests it moved some heavy elements' by next to nothing, and Bi's in Bi₂Se₃ by over half.", "The remaining notes are on the crystal's structure and ground state.", "With spin–orbit coupling a gap in r²SCAN+rVV10 is usually too narrow, so it needn't be nearer the real one than the gap without."], "caution": "The crystal's structure or ground state is in some doubt; see the notes after the results.", "structure": {"cell": {"a": 4.337, "c": 21.304}, "sites": [["Sn", "3a", 0, 0, 0], ["Ge", "3b", 0, 0, 0.5], ["Te", "6c", 0, 0, 0.2443]], "relaxed_in": "r²SCAN+rVV10", "starting_structure": "a calculated one from the Alexandria database"}, "values": {"sites": {"Sn": {"isomer_shift_mm_per_s": 3.44, "quadrupole_splitting_mm_per_s": 0.03, "Vzz_1e21_V_per_m2": -0.33, "asymmetry": 0, "Vzz_axis": "along c"}}}, "ground_state": {"method": "r²SCAN+rVV10", "program": "dft", "energy_above_hull_meV_per_atom": 36, "magnetic_order": "none"}, "notes_on_the_results": {"notes": ["By Löwdin's projections, Sn's valence shell holds 1.86 s and 1.99 p electrons, of which the p orbital along the axis of Vzz holds 0.66 electrons, and the two across it 0.66 each on average. These counts move charge from anions to cations, so they compare only between sites with like neighbours, and to about 0.03 electron. In our tests an imbalance of under 0.2 electron followed the gradient poorly. In a few test crystals an s electron was worth about +3.6 mm/s of shift, and a p electron −0.4.", "The remaining notes are on the crystal's structure and ground state.", "In r²SCAN+rVV10, a gap as narrow as this crystal's is often half the real one, or less."]}, "run_times": {"this_property": ["r²SCAN+rVV10 single point with electric field gradients (4 atoms, 392 k-points): 8 s on 4 vCPUs (AMD EPYC).", "r²SCAN+rVV10 single point (4 atoms, 392 k-points): 6 s on 4 vCPUs (AMD EPYC).", "Together these used 56 vCPU-seconds."]}}